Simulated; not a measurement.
{"formula": "SrMgF4", "space_group": "I4_1/a", "property": "spin–orbit splittings at the band edges", "method": {"name": "r²SCAN with spin–orbit coupling", "program": "dft", "known_error": "In our tests on 11 semiconductors with no atom heavier than tellurium, r²SCAN's split-off energies were typically 5% under the measured ones (in Carrier and Wei, arXiv:cond-mat/0403409), while its gaps are usually too narrow, and its spin splittings have had only one test against measurement (Sakano et al., arXiv:1205.3005)."}, "notes": ["The bands, and so the gap, were made self-consistent with spin–orbit coupling, with no atom moved.", "The crystal has an inversion, which with time reversal keeps every level twofold, so no band's spins are split.", "Coordinates of k are in the reciprocal axes of the conventional cell.", "The remaining notes are on the crystal's structure and ground state.", "The gap of a halide in r²SCAN is typically 25 to 35% too narrow, by our tests."], "caution": "The crystal's structure or ground state is in some doubt; see the notes after the results.", "structure": {"origin_choice": 2, "cell": {"a": 5.425, "c": 11.527}, "sites": [["Sr", "4a", 0, 0.25, 0.125], ["Mg", "4b", 0, 0.25, 0.625], ["F", "16f", 0.166, 0.0026, 0.7108]], "relaxed_in": "r²SCAN", "starting_structure": "a calculated one from the Alexandria database"}, "values": {"r²SCAN_gap_without_the_coupling_eV": 7.67, "r²SCAN_gap_with_the_coupling_eV": 7.67, "valence_top_at": "near k = (0.02, 0, 0.98)", "conduction_bottom_at": "Γ", "valence_spin_splitting_meV": 0, "valence_spin_splitting_coefficient_α_eV_Å": 0, "conduction_spin_splitting_meV": 0, "conduction_spin_splitting_coefficient_α_eV_Å": 0}, "ground_state": {"method": "r²SCAN", "program": "dft", "energy_above_hull_meV_per_atom": 65, "magnetic_order": "none"}, "notes_on_the_results": {"notes": ["Without the coupling, neither edge is a threefold level that lies clear of the other bands, so no split-off energy is given.", "The remaining notes are on the crystal's structure and ground state.", "Another structure of this formula, a measured one (COD 2012071) in space group P2_1, lies 49 meV per atom below the crystal."]}, "run_times": {"this_property": ["r²SCAN+SOC single point with band energies (12 atoms, 75 k-points, with a search for the band edges over many further k-points): 8 s on 16 vCPUs (AMD EPYC)."]}}